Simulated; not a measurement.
{"formula": "Na2B8O13", "space_group": "P2_1/c", "property": "relaxed structure and ground state", "method": {"name": "PBE0", "program": "dft", "in_general": "The crystal is relaxed with density functional theory in a plane-wave PAW code, using PBE0, a hybrid functional with a quarter of exact exchange, with spin. DFT starts from a learned potential's guess (PET-MAD or PET-OMat) where that lies near the starting structure, and from the starting structure too where the guess goes far. A few collinear magnetic orders are tried wherever a moment survives, and the relaxation keeps the starting symmetry unless such an order lowers it. All this is at 0 K, for perfectly ordered crystals, without zero-point energy, spin–orbit coupling, a Hubbard U or long-range dispersion forces. Here r²SCAN relaxes each crystal first and searches its magnetic orders. PBE0 then relaxes it again on a coarser k-mesh, and its energy is corrected to the usual mesh by the change that r²SCAN shows between the two. In HSE06, where we tested it, that leaves an error of about 2 meV per atom in an insulator, and up to 20 in a metal. Where both functionals give a crystal no moments and a gap of over 0.15 eV, and r²SCAN shows that the coarser mesh displaces its structure, that is corrected in the same way."}, "structure": {"cell": {"a": 8.541, "b": 17.915, "c": 6.561, "beta": 94.51}, "sites": [["Na", "4e", 0.0498, 0.1391, 0.4255], ["Na", "4e", 0.4098, 0.6008, 0.4587], ["B", "4e", 0.0076, 0.6741, 0.5094], ["B", "4e", 0.1952, 0.0813, 0.9484], ["B", "4e", 0.2014, 0.0115, 0.6021], ["B", "4e", 0.2482, 0.2142, 0.9256], ["B", "4e", 0.2557, 0.5071, 0.7496], ["B", "4e", 0.2488, 0.745, 0.9786], ["B", "4e", 0.3086, 0.6093, 0.9981], ["B", "4e", 0.4875, 0.2049, 0.4472], ["O", "4e", 0.0495, 0.1061, 0.0358], ["O", "4e", 0.0868, 0.2283, 0.9125], ["O", "4e", 0.1563, 0.0635, 0.733], ["O", "4e", 0.1568, 0.6923, 0.4644], ["O", "4e", 0.1863, 0.0334, 0.3973], ["O", "4e", 0.1967, 0.6744, 0.9787], ["O", "4e", 0.2525, 0.5584, 0.1497], ["O", "4e", 0.2709, 0.0198, 0.0594], ["O", "4e", 0.3076, 0.1457, 0.9525], ["O", "4e", 0.3316, 0.221, 0.4097], ["O", "4e", 0.3178, 0.5754, 0.7982], ["O", "4e", 0.408, 0.7388, 0.4913], ["O", "4e", 0.4635, 0.6349, 0.0779]], "relaxed_in": "PBE0", "starting_structure": "a measured one from the Crystallography Open Database", "before_relaxation": {"space_group": "P2_1/c", "cell": {"a": 8.429, "b": 17.796, "c": 6.542, "beta": 96.49}, "sites": [["Na", "4e", 0.0367, 0.1374, 0.4181], ["Na", "4e", 0.4234, 0.5994, 0.459], ["B", "4e", 0.0231, 0.6733, 0.5148], ["B", "4e", 0.1859, 0.0818, 0.9384], ["B", "4e", 0.199, 0.0115, 0.5938], ["B", "4e", 0.2327, 0.216, 0.9183], ["B", "4e", 0.2561, 0.5058, 0.7429], ["B", "4e", 0.2626, 0.7448, 0.9731], ["B", "4e", 0.3181, 0.6079, 0.9918], ["B", "4e", 0.4724, 0.2023, 0.4463], ["O", "4e", 0.0363, 0.1046, 0.0232], ["O", "4e", 0.0693, 0.2287, 0.9068], ["O", "4e", 0.1474, 0.0622, 0.7236], ["O", "4e", 0.171, 0.691, 0.4608], ["O", "4e", 0.1824, 0.0334, 0.3888], ["O", "4e", 0.2062, 0.6745, 0.969], ["O", "4e", 0.2563, 0.5578, 0.1435], ["O", "4e", 0.2702, 0.0218, 0.0526], ["O", "4e", 0.2964, 0.148, 0.9417], ["O", "4e", 0.3143, 0.2179, 0.403], ["O", "4e", 0.3257, 0.573, 0.7921], ["O", "4e", 0.4237, 0.7405, 0.4891], ["O", "4e", 0.4761, 0.6324, 0.0766]]}}, "values": {"volume_Å3_per_atom": 10.88, "density_g_per_cm3": 2.26, "formation_energy_eV_per_atom": -2.502, "band_gap_eV": 7.97, "least_direct_gap_eV": 7.97, "magnetic_order": "none"}, "measured": ["The calculation began from the structure of COD 8103738 (Zeitschrift fuer Kristallographie (149,1979-) 217 444 2002)."], "notes_on_the_results": {"notes": ["Relaxed Na₂B₈O₁₃: space group P2_1/c, 92 atoms in the primitive cell, 10.88 Å³ per atom, 2.26 g/cm³", "Neighbours: Na1 has 7 O at 2.24 to 2.97 Å [1 more O at 3.14 Å]. Na2 has 8 O (7 at 2.46 to 2.71 and 1 at 3.10 Å). B1, B3, B4, B5, B6 and B8 have 3 O at 1.33 to 1.40 Å. B2 and B7 have 4 O at 1.45 to 1.51 Å. O1, O2, O3, O11, O12 and O13 have 2 B at 1.34 to 1.48 Å (117 to 136° apart) and 1 Na at 2.40 to 2.65 Å. O4 and O10 have 2 B at 1.37 Å (132 to 136° apart) and 1 Na at 2.71 to 2.83 Å. O5 has 2 B at 1.38 and 1.40 Å (121° apart) and 1 Na at 2.24 Å. O6 and O9 have 2 B (1 at 1.33 to 1.34 and 1 at 1.50 to 1.51 Å) (118 to 121° apart) and 1 Na at 2.33 to 2.57 Å. O7 and O8 have 2 B at 1.35 to 1.46 Å (123 to 132° apart) and 2 Na (1 at 2.46 to 2.58 and 1 at 2.97 to 3.10 Å). The shortest Na–B distance is 2.83 Å and Na–Na 3.95 Å.", "Formation energy: −2.502 eV per atom, from bcc Na (space group Im-3m), α-rhombohedral B (space group R-3m) and O₂ molecules.", "Magnetism: no moments.", "r²SCAN had relaxed the crystal to 10.45 Å³ per atom.", "Band gap (PBE0): 7.97 eV, direct, at Γ. On this structure r²SCAN's gap is 6.05 eV, and direct."]}, "run_times": {"this_calculation": ["The learned potential PET-MAD, first guess at the structure, which DFT may not use (92 atoms): 47 s on 4 vCPUs (AMD EPYC).", "r²SCAN single point, 4 runs (92 atoms): from 23 s (6 k-points) to 63 s (48 k-points) on 16 vCPUs, summing to 2.5 min.", "r²SCAN relaxation (92 atoms, 12 k-points, 7 steps): 67 s on 16 vCPUs (Intel Xeon).", "PBE0 relaxation (92 atoms, 6 k-points, 9 steps): 2.8 min on 32 vCPUs (Intel Xeon).", "r²SCAN single point with band energies, 2 runs (92 atoms, 12 k-points): 32 s (bands at 5 k-points) and 48 s (bands at 34 k-points) on 16 vCPUs (Intel Xeon).", "PBE0 single point (92 atoms, 6 k-points): 24 s on 32 vCPUs (AMD EPYC).", "Together these used 3.1 vCPU-hours."]}}